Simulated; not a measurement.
{"formula": "Gd2Ru2O7", "space_group": "Fd-3m", "property": "a calculation that gave no result", "of": {"calculation": "a slab", "settings": {"faces": 3, "most_electrons": 3000, "hybrid_electrons": 1200, "states": true, "thickness": 12, "hybrid": true}, "face": "(3 1 1)", "cut": "2 of 2"}, "method": {"name": "a slab, for the crystal as relaxed in r²SCAN", "program": "dft"}, "notes": ["The remaining notes are on the crystal's structure and ground state.", "r²SCAN can choose the wrong magnetic order, or give one to a crystal that really has none."], "caution": "The crystal's structure or ground state is in some doubt; see the notes after the results.", "structure": {"origin_choice": 2, "cell": {"a": 10.233}, "sites": [["Gd", "16c", 0, 0, 0], ["Ru", "16d", 0.5, 0.5, 0.5], ["O", "8a", 0.125, 0.125, 0.125], ["O", "48f", 0.416, 0.125, 0.125]], "relaxed_in": "r²SCAN", "starting_structure": "a calculated one from the Materials Project"}, "ground_state": {"method": "r²SCAN", "program": "dft", "energy_above_hull_meV_per_atom": 0, "magnetic_order": "antiferromagnetic", "kind_of_order_is_decided_in_this_method": false}, "notes_on_the_results": {"notes": ["The slab of (3 1 1) gave no values. A run needed more time or memory than it was given.", "The remaining notes are on the crystal's structure and ground state.", "The magnetic order is undecided, since the states that were compared may fill their orbitals differently.", "In its magnetic order, a distortion shifts atoms by up to 0.02 Å, which is averaged out in the structure that is given.", "Without a U, the gap in r²SCAN of a compound with moments on an open d shell can be several times too narrow.", "The ground state leaves out spin–orbit coupling, which is strong on Ru, and can change or remove the moments, and with them the order and any gap."]}, "run_times": {"this_calculation": ["The learned potential PET-OMat, first guess at the structure, which DFT may not use (44 atoms): 12 s on 4 vCPUs (AMD EPYC).", "The learned potential PET-OMat, screening and relaxations of candidate slabs, 6 runs: from 14 s (at most 96 atoms) to 9.9 min (at most 200 atoms, 4 faces) on 16 vCPUs, summing to 22 min.", "r²SCAN single point, 14 runs (spin-polarised): from 29 s (44 atoms, 4×4×4 k-mesh) to 7.3 min (132 atoms, 12 k-points, cell with vacuum) on 16 vCPUs (AMD EPYC), summing to 36 min.", "r²SCAN single point, 5 runs (spin-polarised, cell with vacuum): from 6.5 min (88 atoms, 48 k-points) to 37 min (264 atoms, 6 k-points) on 32 vCPUs, summing to 1.8 h.", "r²SCAN relaxation in a fixed cell, 6 runs (spin-polarised, cell with vacuum): from 4.1 min (44 atoms, 16 k-points, 9 steps) to 12 min (88 atoms, 16 k-points, 10 steps) on 16 vCPUs (AMD EPYC), summing to 53 min.", "r²SCAN relaxation in a fixed cell (132 atoms, 20 k-points, spin-polarised, cell with vacuum, 7 steps): 13 min on 32 vCPUs (AMD EPYC).", "r²SCAN single point with band energies (132 atoms, 48 k-points, bands at 14 k-points, spin-polarised, cell with vacuum): 13 min on 32 vCPUs (AMD EPYC).", "r²SCAN single point with band energies, 4 runs (spin-polarised): from 14 s (44 atoms, 18 k-points, bands at 1 k-point) to 9.3 min (132 atoms, 12 k-points, bands at 14 k-points, cell with vacuum) on 16 vCPUs (AMD EPYC), summing to 16 min.", "HSE06 single point with band energies (44 atoms, 18 k-points, bands at 1 k-point, spin-polarised): 87 s on 32 vCPUs (AMD EPYC).", "HSE06 single point, with its SCF unconverged (88 atoms, 6 k-points, spin-polarised, cell with vacuum): 21 min on 32 vCPUs (AMD EPYC).", "HSE06 single point, unfinished, 2 runs (88 atoms, 6 k-points, spin-polarised, cell with vacuum): 20 h each on 32 vCPUs (AMD EPYC).", "HSE06 single point (44 atoms, 9 k-points, spin-polarised, cell with vacuum): 77 min on 16 vCPUs (AMD EPYC).", "r²SCAN single point, out of memory, 2 runs (264 atoms, 20 k-points, spin-polarised, cell with vacuum): 14 s each on 16 vCPUs (AMD EPYC).", "Together these used 1419 vCPU-hours."]}}